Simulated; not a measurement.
{"property": "capture of carriers at a defect's level", "host": "α-quartz SiO₂", "formula": "SiO2", "space_group": "P3_221", "defect": "F on a site of O next to Zr on a site of Si", "symbol": "F_O–Zr_Si", "level": "(0/-1)", "series": ["Capture at the levels of F_O–Zr_Si in α-quartz SiO₂", "Capture at the (0/-1) level of F_O in α-quartz SiO₂, alone and with a neighbouring defect", "Capture at the (0/-1) level of Zr_Si in α-quartz SiO₂, alone and with a neighbouring defect"], "method": "Every value is calculated by DFT, and not measured, in our plane-wave PAW DFT code. Each is under its method's name: the screened hybrid HSE06; DD-r²SCAN, which is r²SCAN with a share of 1/ε∞ = 0.417 of unscreened exact exchange; the middle-range hybrid HISS; or plain r²SCAN, whose gap is too narrow. The cell has 144 sites, on r²SCAN's lattice, with one mean-value k-point and smooth cutoffs centred on 510 eV (HSE06 and HISS) and 570 eV (DD-r²SCAN and r²SCAN). Each charge's start came from a search of many sites, shapes and spins in r²SCAN and HSE06, on an earlier build. HSE06 relaxed those starts. To find two states that a downhill path joins, one charge's structure is then given the other charge and relaxed. Each method relaxed both states at those spins, and followed each along the line through the minima, with closed shells kept unpolarised. Lower electronic states were searched for at both minima's structures, and not at the other points. The points take a looser SCF tolerance than the default, which moved a test's energy by under 0.2 meV. Where the carrier leaves its orbital on the defect, the difference of the two curves is extended as a straight line. Levels have Kumagai and Oba's correction (Phys. Rev. B 89, 195205), and count from that method's own band edges. The ions beyond the cell are added, as a second vibration that a point charge displaces, to the relaxation energies, Huang–Rhys factors, light, barriers and cross-sections. Cross-sections follow Alkauskas, Yan and Van de Walle (Phys. Rev. B 90, 075202), on each method's anharmonic curves. All take HSE06's electron–phonon coupling with the bands within 26 meV of the edge, uncorrected for the cell's charge, and a point charge's Sommerfeld factor at HSE06's harmonic mean mass. That analysis is by our own code. There is no spin–orbit coupling, dispersion term, vibrational entropy or narrowing of the gap by vibrations.", "lab_check": {"result": "This kind missed most of the marks that were set before it was compared with measurements. Only its levels passed. The figures are HSE06's, mostly for Si, Ge and GaN, and no gate oxide or silicon nitride was checked.", "levels": "Passed in HSE06 and DD-r²SCAN, and missed in the other two. 55 of 57 were found, and missed by 0.13 eV on average (10% of the gap), and by up to 0.67. DD-r²SCAN's missed by 0.13, HISS's by 0.18 and r²SCAN's by 0.28. Differences within a host missed by 0.14 eV, which is 90% of their mean size, though those over 0.2 eV had the right sign in 93% of pairs. The only three in oxides (Ga₂O₃ and ZnO) were all about 0.4 eV too shallow (34 to 71% of their depth). HSE06's gaps of GaN and AlN are 8% too narrow, and the other hybrids' 5 to 16% too wide. Oxides' gaps may be further off.", "relaxation_energies": "Missed. 20 were too large by 0.17 eV on average (53% of the measured mean), as an offset and not a factor, and the other hybrids' were larger still. In GaN about 0.07 eV of that comes from how the measured ones are defined. Changes within a host were good to 28%, and those over 0.1 eV had the right sign in 96% of pairs. Ten phonon energies were 37% too low, largely as they leave out the ions beyond the cell.", "light": "Missed. All 16 energies were too low, by 0.45 eV on average (17%; DD-r²SCAN's missed by 12% and HISS's by 11%) and by up to 1.3 in ZnO, though changes over 0.2 eV within a host all had the right sign. Ten widths in GaN were within 11% on average, but their order was unreliable.", "cross_sections": "Missed badly. 30 of 44 got a value. The 16 that release under three times their relaxation energy were off by a median factor of 10, and by up to 10⁵. The other 14 were off by a median factor of about 6,000, and by up to 10¹⁰ or more, nearly all too low, as were all 7 at attractive centres.", "barriers": "Missed. The cross-sections' own had a value for only 11, which missed by 0.02 eV on average, or as much as their size. Of the 16 classical barriers on the curves, 8 were under 0.1 eV, and the rest were 0.12 to 2.3 eV. So a high barrier or a small cross-section here doesn't show that the real capture is slow."}, "known_error": "A random sample, of 69 levels of 25 defects, was repeated in HSE06 in a cell about twice as large, at one k-point. In gaps over 2 eV the levels moved by 0.3% of the gap on average, the relaxation energies by 1.5% of their mean and the barriers by 5% of theirs. In narrower gaps those were 1.3%, 7% and 27%, the last mostly in a few cases. Cross-sections typically moved under twofold, but at worst by over 10⁵ (in Ge). By the later, fuller set of those repeats, about one in nine distances between the minima, and one in seven Huang–Rhys factors, moved by 10% or more. Searching 26 crossings in all coordinates changed their barriers by about 20% of their mean, and lowered 5 by over 0.1 eV. In a small cell, VASP's HSE06 repeated 172 sums of the two relaxation energies to 0.3% of their mean in the wider gaps, and to 0.5% in the narrower. In one more it ended in another electronic state, and was 55% higher. A barrier that rests on an extended curve is rough. Searching 61 defects again, with three times the random moves, found a lower state at 7 of their 183 stable charges (4%).", "definitions": "Q is the mass-weighted distance along the straight line from the higher charge's minimum (x = 0) to the lower's (x = 1). A charge's relaxation energy is its energy at the other's structure above its own minimum. Its phonon energy is from the cell's curvature along Q about that minimum, and its Huang–Rhys factor counts the phonons in its relaxation. A barrier on the curves is the least classical energy at which the two states meet, with the carrier at its band's edge. Tunnelling or a crossing off the line can make a real activation energy far lower, and a repulsive centre's field adds to it. Marcus's is (released − λ)²/4λ, for the mean relaxation energy λ, where the two are within twofold. A capture is inverted if it releases more than the final charge's relaxation energy. Light's energies are vertical ones, between the level and that band's edge. They're given where they lie in the gap and both charges keep the carrier on the defect, and don't show that it glows. A width is at half height, for a Gaussian. It takes one vibration along the line for all those in the cell, and so is narrower than they would give wherever soft and stiff ones both take part. A cross-section is for direct capture by many phonons alone, into one final structure, and is the coefficient over √(3kT/m), with the density-of-states mass. It leaves out capture through excited or hydrogen-like states, other vibrations, Auger capture and light, so a real one can be far larger. The carrier is taken to be in its band, though many oxides trap holes by themselves. A host's atom between the sites, with an empty site beside it, has sometimes just swung aside by about 1 Å, with its bonds whole. A small v is a vacancy.", "notes_with_values_in_HSE06_unless_they_name_another_method": ["Some of these results are doubtful; see the notes after them."], "band_gap_eV": {"HSE06": 7.82, "DD-r²SCAN": 10.58, "HISS": 8.97, "r²SCAN": 6.61}, "level_above_valence_band_eV": {"HSE06": 4.6, "DD-r²SCAN": 6.54, "HISS": 5.41, "r²SCAN": 3.79}, "distance_between_the_minima_u½Å": {"HSE06": 9.04, "DD-r²SCAN": 11.02, "HISS": 10.77, "r²SCAN": 8.5}, "longest_move_of_an_atom_Å": {"HSE06": 1.26, "DD-r²SCAN": 1.5, "HISS": 1.44, "r²SCAN": 1.23}, "part_of_each_relaxation_energy_from_ions_beyond_the_cell_eV": 0.33, "states": [{"charge": 0, "net_spin_μB": 1, "structure_in_HSE06": "One F lies 0.74 Å from a 2-fold site of O, with 1 Si at 1.67 Å and 1 Zr at 2.25 Å. One Zr lies on a 4-fold site of Si, with 3 O at 1.92 to 1.96 Å and 1 F at 2.25 Å. Those two atoms are 2.25 Å apart.", "relaxation_energy_eV": {"HSE06": 2.01, "DD-r²SCAN": 2.31, "HISS": 2.22, "r²SCAN": 1.9}, "phonon_energy_meV": {"HSE06": 43, "DD-r²SCAN": 47, "HISS": 45, "r²SCAN": 42}, "Huang_Rhys_factor": {"HSE06": 42.0, "DD-r²SCAN": 45.0, "HISS": 45.0, "r²SCAN": 40.0}}, {"charge": -1, "net_spin_μB": 0, "structure_in_HSE06": "One F lies between the sites, with 1 Zr at 1.97 Å, 8 O at 2.53 to 3.17 Å and 3 Si at 2.68 to 2.96 Å. One Zr lies 0.30 Å from a 4-fold site of Si, with 3 O at 1.95 to 2.00 Å and 1 F at 1.97 Å. A 2-fold site of O is empty, 1.63 Å from the F and 1.34 Å from the Zr. Those two atoms are 1.97 Å apart. Only an atom's twelve nearest neighbours are counted, and others may be as near as the last.", "relaxation_energy_eV": {"HSE06": 3.32, "DD-r²SCAN": 3.87, "HISS": 3.91, "r²SCAN": 2.99}, "phonon_energy_meV": {"HSE06": 22, "DD-r²SCAN": 25, "HISS": 25, "r²SCAN": 21}, "Huang_Rhys_factor": {"HSE06": 140.0, "DD-r²SCAN": 150.0, "HISS": 150.0, "r²SCAN": 130.0}}], "electron_capture": {"reaction": "F_O–Zr_Si(0) + e⁻ → F_O–Zr_Si(-1)", "centre": "neutral", "energy_released_eV": {"HSE06": 3.22, "DD-r²SCAN": 4.04, "HISS": 3.57, "r²SCAN": 2.81}, "barrier_on_the_curves_eV": {"HSE06": 0.01, "DD-r²SCAN": 0.02, "HISS": 0.08, "r²SCAN": 0.01}, "Marcus's_barrier_eV": {"HSE06": 0.03, "DD-r²SCAN": 0.07, "HISS": 0.02, "r²SCAN": 0.01}, "emitted_light_eV": {"DD-r²SCAN": 0.17}, "absorbed_light_that_frees_the_carrier_eV": {"HSE06": 5.23, "DD-r²SCAN": 6.36, "HISS": 5.78, "r²SCAN": 4.72}, "doubts_on_the_cross_section": "A value over 8.7e-14 cm² passes what s-wave scattering allows at 300 K, so it only shows that the capture is very fast.", "direct_multiphonon_cross_section_at_300_K_cm²": {"HSE06": 6.1e-14, "DD-r²SCAN": 9.9e-14, "HISS": 4.5e-14, "r²SCAN": 4.6e-14}, "its_range_among_the_hybrids_in_decades": 0.3, "in_HSE06": {"coupling_eV_per_u½Å": 0.02, "coupling_taken_at": "F_O–Zr_Si(-1)", "Sommerfeld_factor_at_300_K": 1.0, "coefficient_at_300_K_cm³_per_s": 1e-06, "cross_section_cm²": {"150 K": 9e-14, "450 K": 4.6e-14}, "its_activation_energy_near_300_K_eV": -0.02}}, "hole_capture": {"reaction": "F_O–Zr_Si(-1) + h⁺ → F_O–Zr_Si(0)", "centre": "attractive", "energy_released_eV": {"HSE06": 4.6, "DD-r²SCAN": 6.54, "HISS": 5.41, "r²SCAN": 3.79}, "barrier_on_the_curves_eV": {"HSE06": "over 2.5", "DD-r²SCAN": "over 2.5", "HISS": "over 2.5"}, "Marcus's_barrier_eV": {"HSE06": 0.35, "DD-r²SCAN": 0.96, "HISS": 0.45, "r²SCAN": 0.19}, "emitted_light_eV": {"HSE06": 2.59, "DD-r²SCAN": 4.23, "HISS": 3.19, "r²SCAN": 1.89}, "its_width_at_0_K_eV": {"HSE06": 0.55, "DD-r²SCAN": 0.56, "HISS": 0.56, "r²SCAN": 0.54}, "absorbed_light_that_frees_the_carrier_eV": {"DD-r²SCAN": 10.41}, "doubts_on_the_cross_section": "An attractive centre often captures much faster through its hydrogen-like states.", "direct_multiphonon_cross_section_at_300_K_cm²": {"HSE06": 1.3e-24, "DD-r²SCAN": "under 1e-24", "HISS": "under 1e-24", "r²SCAN": 3.6e-20}, "in_HSE06": {"coupling_eV_per_u½Å": 0.0058, "coupling_taken_at": "F_O–Zr_Si(0)", "Sommerfeld_factor_at_300_K": 63.0, "coefficient_at_300_K_cm³_per_s": 7.3e-18, "cross_section_cm²": {"150 K": "under 1e-24", "450 K": 4.6e-24}, "its_activation_energy_near_300_K_eV": 0.06}}, "agreement_between_methods": {"the_level_lies": {"in the gap's upper half": "HSE06, DD-r²SCAN, HISS and r²SCAN"}, "the_lower_barrier_on_the_curves_is": {"the electron's": "HSE06, DD-r²SCAN, HISS and r²SCAN"}, "the_electron's_capture_is": {"not inverted": "HSE06, HISS and r²SCAN", "inverted": "DD-r²SCAN"}, "the_hole's_capture_is": {"inverted": "HSE06, DD-r²SCAN, HISS and r²SCAN"}, "range_of_λ_among_the_hybrids_as_percent_of_its_mean": 14}, "atoms_in_HSE06": {"orbital_that_takes_the_carrier": "By Löwdin's projections at x = 0.5 and one k-point, which can make like atoms differ, it has 39% on Si1 (mostly p), 30% on Zr1 (mostly d), 9% on F1 (mostly p), 6% on O5 (mostly p) and 6% on O6 (mostly p), and 1% on the half of the atoms that is furthest from the defect.", "bonds_and_near_distances_that_change_most_Å_from_0_to_-1": ["Si1–F1 1.666 → 2.961", "F1–Zr1 2.253 → 1.966", "O2–Zr1 1.928 → 2.003", "Si1–O4 1.603 → 1.664", "Si1–O5 1.606 → 1.666", "Si2–O6 1.625 → 1.585"], "columns": "atom | place at x = 0, in Å from the defect's middle | move to x = 1, in Å | moments at x = 0 and 1, in μB | Bader charges likewise", "nearest_atoms": ["F1 | 0.89 -0.09 0.68 | 0.00 1.25 -0.18 | 0.08 0.00 | -0.93 -0.78", "Zr1 | -0.89 0.09 -0.68 | 0.35 0.18 0.18 | 0.56 0.00 | 2.29 2.59", "Si1 | 0.85 -1.71 1.06 | -0.23 -0.04 -0.09 | 0.15 0.00 | 3.26 2.01", "O1 | -1.87 1.44 0.29 | 0.04 0.11 -0.07 | 0.01 0.00 | -1.50 -1.51", "O2 | -2.18 -1.00 -1.62 | 0.39 -0.07 0.30 | 0.01 0.00 | -1.50 -1.55", "O3 | 0.36 0.85 -1.98 | -0.12 0.02 -0.21 | 0.02 0.00 | -1.51 -1.51", "O4 | 2.33 -1.75 1.69 | -0.18 0.21 -0.09 | 0.00 0.00 | -1.67 -1.68", "O5 | -0.20 -2.07 2.22 | -0.02 -0.26 0.07 | 0.04 0.00 | -1.69 -1.68", "O6 | 0.88 -2.75 -0.18 | -0.13 -0.32 0.16 | 0.05 0.00 | -1.70 -1.69", "Si2 | 1.80 -3.94 -0.77 | -0.04 -0.10 0.04 | 0.01 0.00 | 3.35 3.35"]}, "curves_in_HSE06": {"columns": "x | Q in u½Å | the cell's energy in eV above its own minimum, of F_O–Zr_Si(0) | of F_O–Zr_Si(-1). Brackets mark a point that the curve leaves out, as one charge's electrons are changing their state there or before it, and a dash one that wasn't obtained.", "points": ["-0.28 | -2.50 | 2.678 | 6.099", "-0.22 | -2.02 | 1.449 | 4.824", "-0.16 | -1.46 | 0.607 | 3.908", "-0.14 | -1.29 | 0.444 | 3.718", "0.00 | 0.00 | 0.000 | 2.987", "0.10 | 0.90 | 0.087 | 2.771", "0.20 | 1.81 | 0.228 | 2.515", "0.30 | 2.71 | 0.341 | 2.143", "0.40 | 3.62 | 0.431 | 1.687", "0.50 | 4.52 | 0.533 | 1.214", "0.60 | 5.42 | 0.671 | 0.787", "0.70 | 6.33 | 0.856 | 0.442", "0.80 | 7.23 | 1.087 | 0.194", "0.90 | 8.14 | 1.363 | 0.048", "1.00 | 9.04 | 1.678 | 0.000", "1.17 | 10.58 | 2.311 | 0.137", "1.36 | 12.26 | 3.174 | 0.607", "1.54 | 13.90 | 4.247 | 1.418", "1.72 | 15.53 | 5.618 | 2.622"]}, "host_crystal": {"primitive_cell_Å": ["4.9192 0.0000 0.0000", "-2.4596 4.2602 0.0000", "0.0000 0.0000 5.4160"], "supercell_matrix": [[-2, 1, 0], [-2, -3, 0], [2, 1, 2]], "nearest_image_Å": 13, "means_over_directions_in_r²SCAN": {"optical_permittivity": 2.4, "static_permittivity": 4.5, "mean_longitudinal_optical_phonon_meV": 124}, "masses_of_one_band_and_valley_in_HSE06": {"electron": {"density_of_states": 0.49, "harmonic_mean": 0.49}, "hole": {"density_of_states": 4.2, "harmonic_mean": 3.0}}}, "notes_on_the_results": {"notes_with_values_in_HSE06_unless_they_name_another_method": ["F_O–Zr_Si(0) is never the lowest charge (a negative U), by at least 0.66 eV: +1 and -1 are equal at 5.26 eV from the valence band's edge.", "In F_O–Zr_Si(-1), F has left its site.", "In HSE06, DD-r²SCAN and HISS the bound on the hole's barrier holds only on this straight line. Two parabolas with the mean relaxation energy would cross at under half that height, so a bent path may be far lower.", "In HSE06, DD-r²SCAN, HISS and r²SCAN an atom moves by over 0.6 Å, so one straight vibration describes the change only roughly.", "A level that involves a strongly relaxed state can depend on the cell. "]}, "run_times": ["HSE06 relaxation and search for lower electronic states in our DFT code, 3 runs (144 atoms): 17 to 25 s each on one H100.", "HSE06 in our DFT code: both charges' relaxations, the points of both curves, and the searches for lower electronic states (144 atoms): 178 s on one H100.", "HSE06 relaxation of the perfect supercell, and band edges in the primitive cell, in our DFT code (144 atoms): 15 s on one H200.", "HSE06 electron–phonon couplings with the band edges in our DFT code (144 atoms): 108 s on one H100.", "DD-r²SCAN in our DFT code: both charges' relaxations, the points of both curves, and the searches for lower electronic states (144 atoms): 387 s on one H100.", "DD-r²SCAN relaxation of the perfect supercell, and band edges in the primitive cell, in our DFT code (144 atoms): 16 s on one H200.", "HISS in our DFT code: both charges' relaxations, the points of both curves, and the searches for lower electronic states (144 atoms): 336 s on one H100.", "HISS relaxation of the perfect supercell, and band edges in the primitive cell, in our DFT code (144 atoms): 24 s on one H200.", "r²SCAN in our DFT code: both charges' relaxations, the points of both curves, and the searches for lower electronic states (144 atoms): 1,062 s on 32 vCPUs (AMD EPYC 9755).", "r²SCAN relaxation of the perfect supercell, and band edges in the primitive cell, in our DFT code (144 atoms): 10 s on 32 vCPUs (AMD EPYC)."]}